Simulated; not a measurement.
{"formula": "Au2(SeO3)2(SeO4)", "space_group": "Cmc2_1", "property": "point defect", "of": {"defect": "O vacancy", "site": ["O", "4a", 0, 0.2897, 0.8111]}, "method": {"name": "HSE06 supercell at one k-point, with the atoms held where r²SCAN+rVV10 left them after a search in PBEsol, and corrected for its size", "program": "VASP 6.6.1, with our DFT code for the band gap and the permittivities, and pydefect 0.10.1 for the correction", "known_error": "Seven anion vacancies' levels were 0.5 eV from measured ones on average."}, "notes": ["Only the nearest neighbours are listed, so longer bonds may be left out.", "The remaining notes are on the crystal's structure and ground state.", "In our tests on compounds of Rh, Ir, Pd, Pt or Au with oxygen or a halogen, the gap in r²SCAN+rVV10 was typically 30 to 50% narrower than HSE06's, which may itself be too wide."], "caution": "Some of these results are doubtful; see the notes after them.", "structure": {"cell": {"a": 16.738, "b": 6.293, "c": 8.269}, "sites": [["Au", "8b", 0.1597, 0.0324, 0], ["Se", "4a", 0, 0.1351, 0.6558], ["Se", "8b", 0.1605, 0.4587, 0.3785], ["O", "4a", 0, 0.2349, 0.476], ["O", "4a", 0, 0.2897, 0.8111], ["O", "8b", 0.0793, 0.0362, 0.1783], ["O", "8b", 0.1533, 0.3461, 0.0219], ["O", "8b", 0.1698, 0.2776, 0.535], ["O", "8b", 0.2402, 0.0287, 0.8212]], "relaxed_in": "r²SCAN+rVV10", "starting_structure": "a measured one from the Crystallography Open Database"}, "values": {"host_band_gap_eV": 2.67, "stable_charges": [2, 0], "further_charges_may_be_stable": true, "transition_levels": [{"charges": "+2/0", "above_valence_band_eV": 0.64, "below_conduction_band_eV": 2.03}]}, "ground_state": {"method": "r²SCAN+rVV10", "program": "our DFT code", "energy_above_hull_meV_per_atom": 8, "magnetic_order": "none"}, "notes_on_the_results": {"notes": ["Charges from +2 to 0 were calculated, in a supercell of 90 atoms whose images lie 10.4 Å apart. There, at one mean-value k-point, away from Γ, VASP relaxed about 13 defect structures with PBEsol, and then, with r²SCAN+rVV10, the best at each charge that the defect held. A relaxation stops, often at its first step in the second functional, once it is predicted to gain under 4 meV more in the first or 8 meV in the second, and that gain is counted. One that runs out of steps may have up to 50 meV left. The size correction (after Kumagai and Oba) uses a static permittivity of 4.3 to 8.4 by axis. Of three sites it is on the one that is lowest at a charge of +2, by 0.76 and 0.87 eV in PBEsol. Its other charges were started only there, and on another site its levels may differ. Of the six sites that O has, only three were calculated.", "VASP then ran HSE06 on three of the defect's structures and on the perfect cell, with the atoms held. Those are the states that were stable in r²SCAN or might become so, and the hybrid hasn't tested any other charge. The valence-band top is the perfect cell's highest level, moved by r²SCAN's step from its k-point to the true top, and the gap of 2.7 eV is HSE06's by our DFT code. These values leave out spin–orbit coupling, which widens the ground state's gap by 0.08 eV.", "As the Fermi level rises through the gap, the defect's charge goes from +2 to 0. (+2/0) lies 0.64 eV above the valence-band top and 2.03 eV below the conduction-band bottom. It takes more than one electron at once (negative U), and there the charge +1 lies 1.05 eV higher. No negative state was found to be stable in the gap.", "Counting from the valence-band top, the study from r²SCAN+rVV10's energies, in the same gap, has (+2/0) at 0.58 eV.", "At a charge of +2, one O atom nearby moves 1.2 Å, and then has 1 Se at 1.60 Å, while one other O atom moves 1.1 Å towards the site. At a charge of 0, its nearest Se (at first 1.61 Å away) moves about 0.2 Å inwards.", "Where this defect's charge is +2 or +1, an atom has left its site, or a carrier lies some way off, so the defect has no clear centre. The size correction's point charge is then put at whichever of several places, among the defect's parts, makes the correction largest. One point charge describes so extended a defect only roughly, so those energies and their levels are less sure.", "No run was made at a negative charge, since the search stops where PBEsol shows no level of the defect's own for more electrons, so such a state isn't ruled out.", "HSE06 often makes so wide a gap too narrow, by a few tenths of an eV or, in the widest, by over 2 eV, so levels may lie further from one edge or both than is given, and one just inside the true gap may be missed.", "At +2 the search also started with the cation that has lost its O bonded to another anion nearby. The sites were compared without such starts, which only the reported one had. A lower form that none of the starts leads to isn't ruled out."]}, "run_times": {"this_property": ["Our DFT code, r²SCAN single point (30 atoms, 24 k-points): 29 s on 4 vCPUs (AMD EPYC).", "Our DFT code, r²SCAN single point (30 atoms, 96 k-points): 18 s on 16 vCPUs (AMD EPYC).", "Our DFT code, r²SCAN single point with band energies (30 atoms, 24 k-points, bands at 49 k-points): 26 s on 16 vCPUs (AMD EPYC).", "Our DFT code, r²SCAN single point with band energies, 2 runs (30 atoms): 30 s (24 k-points, bands at 8 k-points) and 31 s (48 k-points, bands at 4 k-points) on 4 vCPUs.", "Our DFT code, HSE06 single point (30 atoms, 48 k-points): 2.3 min on 32 vCPUs (AMD EPYC).", "Our DFT code, r²SCAN DFPT Γ-point phonons, permittivity and Born charges with their ground state (30 atoms, 48 k-points, further k-points of its own for the field's response): 12 s on one H100 GPU.", "pydefect, finite-size charge corrections, 18 runs: 2 to 7 s each on 4 vCPUs, summing to 70 s.", "Its runs, timed or not, include those on the perfect crystal, and the semilocal search for the defect's structures."]}}